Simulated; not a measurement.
{"formula": "Ta2Ir2InSb", "space_group": "I-42d", "property": "relaxed structure and formation energy", "method": {"name": "r²SCAN", "program": "dft", "known_error": "On alloys and other crystals with few anions or none in our tests, it missed measured formation enthalpies by 0.05 eV per atom and volumes by 1.5% on average. Its competing phases and elements may have used one too. Put on one zero, their energies agreed within 0.13 meV per atom in nine of ten, but about one magnetic run in fifty ended in another state."}, "notes": ["A learned potential took the relaxation's first steps, and DFT finished it. No distortion of lower symmetry was looked for, except any that an order of spins or orbitals brings, so the crystal may be unstable against one.", "The values with spin–orbit coupling rest on a further run, with no atom moved. All the others leave it out.", "The hull is built from a list of measured and predicted phases of these elements, in the same method. Most of those were relaxed by a learned potential and then loosely by DFT, which in a few left the potential's cell as it was.", "In our tests the cohesive energies of 22 transition metals missed by 0.4 eV per atom on average, and a compound carries its elements' errors in proportion.", "Our list of phases has no other structure of this formula, so none was compared.", "In an intermetallic compound, boride, carbide or silicide of a transition metal, the gap in r²SCAN can be too wide as well as too narrow."], "structure": {"cell": {"a": 6.189, "c": 12.402}, "sites": [["Ta", "8c", 0, 0, 0.2462], ["Ir", "8d", 0.2588, 0.25, 0.125], ["In", "4a", 0, 0, 0], ["Sb", "4b", 0, 0, 0.5]], "relaxed_in": "r²SCAN", "before_relaxation": {"source": "a calculated one from the Open Quantum Materials Database", "space_group": "I-42d", "cell": {"a": 6.223, "c": 12.481}, "sites": [["Ta", "8c", 0, 0, 0.2464], ["Ir", "8d", 0.2589, 0.25, 0.125], ["In", "4a", 0, 0, 0], ["Sb", "4b", 0, 0, 0.5]]}}, "values": {"formation_energy_eV_per_atom": -0.561, "energy_above_hull_meV_per_atom": 0, "cohesive_energy_eV_per_atom": 6.41, "band_gap_eV": 0.96, "gap_is_direct": true, "least_direct_gap_eV": 0.96, "density_g_per_cm3": 13.74, "volume_Å3_per_atom": 19.79, "magnetic_order": "none", "formation_energy_with_spin_orbit_eV_per_atom": -0.565, "band_gap_with_spin_orbit_eV": 0.96, "least_direct_gap_with_spin_orbit_eV": 0.96, "dimensions_of_bonding": 3, "is_polar": false, "nearest_neighbours_Å": {"Ir–Sb": 2.65, "Ta–Ir": 2.68, "Ir–In": 2.71}, "neighbours": {"Ta": "4 Ir (2 at 2.68 and 2 at 2.69 Å), 3 In (1 at 3.05 and 2 at 3.09 Å) and 3 Sb (2 at 3.09 and 1 at 3.15 Å)", "Ir": "2 Sb at 2.65 Å, 4 Ta (2 at 2.68 and 2 at 2.69 Å) and 2 In at 2.71 Å", "In": "4 Ir at 2.71 Å and 6 Ta (2 at 3.05 and 4 at 3.09 Å)", "Sb": "4 Ir at 2.65 Å and 6 Ta (4 at 3.09 and 2 at 3.15 Å)"}, "lowest_mixture_of_other_formulas": [{"formula": "TaIr", "space_group": "Cmcm", "share_of_atoms": 0.667, "formation_energy_eV_per_atom": -0.652, "structure_is_by_analogy": true}, {"formula": "InSb", "space_group": "F-43m", "share_of_atoms": 0.333, "formation_energy_eV_per_atom": -0.249, "structure_is_from": "the Materials Project"}], "energy_above_that_mixture_meV_per_atom": -44}, "notes_on_the_results": {"notes": ["The formation energy is relative to bcc Ta, fcc Ir, tetragonal In and rhombohedral Sb.", "The TaIr in the mixture lies 11 meV per atom below a measured form, which is in space group Pmma (COD 1523600).", "No moments survive from a start with parallel spins.", "The band gap is direct, at Γ."]}, "run_times": {"relaxation_and_ground_state": ["The learned potential PET-MAD, first guess at the structure, which DFT may not use (12 atoms): 17 s on 4 vCPUs (AMD EPYC).", "r²SCAN single point, 4 runs (12 atoms): from 16 s (75 k-points) to 28 s (6×6×6 k-mesh) on 4 vCPUs (AMD EPYC), summing to 82 s.", "r²SCAN relaxation (12 atoms, 75 k-points, 7 steps): 30 s on 4 vCPUs (AMD EPYC).", "r²SCAN single point with band energies, 2 runs (12 atoms, 5×5×5 k-mesh): 19 s (bands at 6 k-points) and 37 s (bands at 61 k-points) on 4 vCPUs (AMD EPYC).", "r²SCAN+SOC single point with band energies (12 atoms, 75 k-points, bands at 7 k-points): 22 s on 16 vCPUs (AMD EPYC).", "Together these used 18 vCPU-minutes."]}}